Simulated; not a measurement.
{"formula": "AgS2O6F2", "space_group": "P2_1/c", "property": "vacancy", "of": {"defect": "F vacancy", "site": ["F", "4e", 0.114, 0.0833, 0.4392], "charge": 0}, "method": {"name": "r²SCAN supercell, relaxed in a fixed cell", "program": "dft", "known_error": "In 25 pure metals the vacancy's energy was 0.3 eV from the measured one on average and up to 1.1 eV off, and five vacancies other than O's in compounds with a gap were 0.2 to 1.1 eV too low; no alloy or metallic compound was checked, and of magnetic compounds only two oxides, whose O vacancies were 0.3 and 0.9 eV too high."}, "notes": ["It is in a ferromagnetic supercell of 88 atoms that repeats every 10.6 Å.", "In the compound the chemical potential of F is at most its element's, and wherever it is lower, the vacancy costs less by as much.", "Only the neutral defect was calculated, though in a crystal with a gap a charged one may cost less.", "An element's sites are numbered in the order in which the structure lists them.", "The remaining notes are on the crystal's structure and ground state.", "r²SCAN can choose the wrong magnetic order, or give one to a crystal that really has none."], "caution": "Some of these results are doubtful; see the notes after them.", "structure": {"cell": {"a": 10.24, "b": 7.819, "c": 8.965, "beta": 113.46}, "sites": [["Ag", "2a", 0, 0, 0], ["Ag", "2d", 0.5, 0, 0.5], ["S", "4e", 0.1467, 0.2193, 0.3306], ["S", "4e", 0.344, 0.7344, 0.2034], ["O", "4e", 0.0255, 0.2045, 0.174], ["O", "4e", 0.1465, 0.1186, 0.9108], ["O", "4e", 0.2101, 0.6906, 0.6798], ["O", "4e", 0.282, 0.1744, 0.3311], ["O", "4e", 0.3515, 0.6641, 0.0567], ["O", "4e", 0.4709, 0.6641, 0.7957], ["F", "4e", 0.114, 0.0833, 0.4392], ["F", "4e", 0.3585, 0.5747, 0.3134]], "relaxed_in": "r²SCAN", "starting_structure": "a calculated one from the Materials Project"}, "values": {"formation_energy_with_its_atom_put_in_its_element_eV": 3.08, "the_same_with_no_atom_moved_eV": 3.91, "element_as": "F₂ molecules", "change_of_net_moment_muB": -1.0}, "ground_state": {"method": "r²SCAN", "program": "dft", "energy_above_hull_meV_per_atom": 0, "magnetic_order": "ferromagnetic", "kind_of_order_is_decided_in_this_method": false}, "notes_on_the_results": {"notes": ["Those differ slightly, which adds to the error of any difference between the runs, and can by itself fail a check.", "Of the sites that DFT relaxed, the cheapest is F1.", "Relaxing moves the nearest atom, S, by 0.43 Å outwards. The distances that shorten by 0.4 Å or more, to under 3.6 Å, are 1 Ag–O from 3.82 to 3.40 Å and 1 F–S from 3.57 to 3.06 Å.", "The crystal's gap in r²SCAN is 0.66 eV, and the vacancy leaves 1.0 electrons in it, about 0.4 eV above the valence band. Its empty levels lie down to about 0.1 eV under the conduction band.", "A learned potential (PET-OMat) gave DFT its first guesses, and found no other low minimum by pushing the atoms around this vacancy. Also relaxed: F2, 0.01 eV higher (its largest move is O's 0.56 Å and its highest filled level lies about 0.5 eV above the valence band); F1 from the undistorted crystal, 0.73 eV higher (its largest move is O's 0.13 Å and its highest filled level lies about 0.3 eV above the valence band).", "The remaining notes are on the crystal's structure and ground state.", "The magnetic order is undecided, since the lowest states are too close to rank with confidence.", "Without a U, the gap in r²SCAN of a compound with moments on an open d shell can be several times too narrow."]}, "run_times": {"this_property": ["The learned potential PET-OMat, relaxations of a supercell with a vacancy (87 atoms, 2 defect positions): 3.7 min on 16 vCPUs (AMD EPYC).", "r²SCAN relaxation in a fixed cell, 4 runs (12 k-points, spin-polarised): from 69 s (88 atoms, 7 steps) to 5.2 min (87 atoms, 20 steps) on 16 vCPUs, summing to 16 min.", "r²SCAN single point, 12 runs (spin-polarised): from 15 s (44 atoms, 24 k-points) to 5.6 min (87 atoms, 36 k-points) on 16 vCPUs, summing to 20 min.", "r²SCAN relaxation in a fixed cell (87 atoms, 12 k-points, spin-polarised, 19 steps): 52 min on 16 vCPUs (Intel Xeon).", "Together these used 24 vCPU-hours.", "Its runs, timed or not, include those on the perfect crystal, but not any shared ones behind its element's energy."]}}